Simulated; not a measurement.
{"series": "Monolayers of α-In₂Se₃'s type, with Te–In–X–In–Te from the bottom", "what_changes": "the element X", "about": "These values are gathered from the members' own records, and the series may have further members that aren't given here. A pair of members is compared in the methods that have both. The methods disagree on it if two put it in opposite orders, each by more than any stated margin, and it's otherwise too close to tell if one is within that margin. Signs are counted likewise. A percentage is null where the mean size is within the margin. Agreement between methods doesn't show that they're right.", "quantities": [{"quantity": "the size of the polarisation, in pC/m", "methods_and_checks": ["Plane-wave PAW DFT in VASP, for free-standing layers with static nuclei, each in its method's own structure. Any values in HSE06 or the RPA are instead single points on the r²SCAN+rVV10 structures. Each layer's type of structure is assumed, and it may never have been made in that form. The cell is hexagonal, with 5 atoms. In the polar form the planes are stacked as AbBcA from the bottom, so that the lower metal is fourfold and the upper one sixfold, and reversal swaps those. The polar shift is the middle anion's height over the metals' mean. A metal counts as sixfold if its second distance to that anion is under 1.38 times its first, unless both metals' are over 1.3 times and they have slid over 0.3 of the lattice constant from the stacking AbCaB. The barrier is the top of the path over the polar form, with that form's lattice held. Polarisations, energies and gaps weren't checked against measurements. r²SCAN+rVV10's polar displacements are 21% off those measured in bulk crystals."], "members": [{"member": "In₂SeTe₂ (Te–In–Se–In–Te from the bottom)", "note": "In PBEsol and LDA its energies are single points with 18×18 k-points, which is finer than in most cases. Its own record lists a doubt.", "r²SCAN+rVV10": 9.93, "r²SCAN": 9.68, "PBEsol": 9.02, "LDA": 9.3, "HSE06": 10.14}, {"member": "In₂Te₃", "note": "In LDA another form lies lower. HSE06's barrier is on r²SCAN's path and lattice, with both metals fourfold, since it's lower there. In PBEsol and LDA its energies are single points with 18×18 k-points, which is finer than in most cases. Its own record lists a doubt.", "r²SCAN+rVV10": 8.9, "r²SCAN": 8.75, "PBEsol": 8.0, "LDA": 8.19, "HSE06": 9.11}], "agreement": {"margin": 0.1, "all methods": {"on_each_member's_sign": {"agree": 2, "disagree": 0}, "on_each_pair's_order": {"agree": 1, "disagree": 0}}, "r²SCAN against r²SCAN+rVV10": {"on_each_member's_sign": {"agree": 2, "disagree": 0}, "on_each_pair's_order": {"agree": 1, "disagree": 0}, "mean_difference": -0.2, "mean_absolute_difference_as_percent_of_the_mean_size": 2.1, "mean_absolute_difference_in_changes_between_members_as_percent_of_their_mean_size": 9.7}, "PBEsol against r²SCAN+rVV10": {"on_each_member's_sign": {"agree": 2, "disagree": 0}, "on_each_pair's_order": {"agree": 1, "disagree": 0}, "mean_difference": -0.905, "mean_absolute_difference_as_percent_of_the_mean_size": 9.6, "mean_absolute_difference_in_changes_between_members_as_percent_of_their_mean_size": 1.0}, "LDA against r²SCAN+rVV10": {"on_each_member's_sign": {"agree": 2, "disagree": 0}, "on_each_pair's_order": {"agree": 1, "disagree": 0}, "mean_difference": -0.67, "mean_absolute_difference_as_percent_of_the_mean_size": 7.1, "mean_absolute_difference_in_changes_between_members_as_percent_of_their_mean_size": 7.8}, "HSE06 against r²SCAN+rVV10": {"on_each_member's_sign": {"agree": 2, "disagree": 0}, "on_each_pair's_order": {"agree": 1, "disagree": 0}, "mean_difference": 0.21, "mean_absolute_difference_as_percent_of_the_mean_size": 2.2, "mean_absolute_difference_in_changes_between_members_as_percent_of_their_mean_size": 0.0}}}, {"quantity": "the barrier to uniform reversal with the lattice held, in meV per cell", "methods_and_checks": ["Plane-wave PAW DFT in VASP, for free-standing layers with static nuclei, each in its method's own structure. Any values in HSE06 or the RPA are instead single points on the r²SCAN+rVV10 structures. Each layer's type of structure is assumed, and it may never have been made in that form. The cell is hexagonal, with 5 atoms. In the polar form the planes are stacked as AbBcA from the bottom, so that the lower metal is fourfold and the upper one sixfold, and reversal swaps those. The polar shift is the middle anion's height over the metals' mean. A metal counts as sixfold if its second distance to that anion is under 1.38 times its first, unless both metals' are over 1.3 times and they have slid over 0.3 of the lattice constant from the stacking AbCaB. The barrier is the top of the path over the polar form, with that form's lattice held. Polarisations, energies and gaps weren't checked against measurements. r²SCAN+rVV10's polar displacements are 21% off those measured in bulk crystals."], "members": [{"member": "In₂SeTe₂ (Te–In–Se–In–Te from the bottom)", "note": "In PBEsol and LDA its energies are single points with 18×18 k-points, which is finer than in most cases. Its own record lists a doubt.", "r²SCAN+rVV10": 104.4, "r²SCAN": 99.8, "PBEsol": 113.84, "LDA": 100.35, "HSE06": 111.08}, {"member": "In₂Te₃", "note": "In LDA another form lies lower. HSE06's barrier is on r²SCAN's path and lattice, with both metals fourfold, since it's lower there. In PBEsol and LDA its energies are single points with 18×18 k-points, which is finer than in most cases. Its own record lists a doubt.", "r²SCAN+rVV10": 51.25, "r²SCAN": 83.26, "PBEsol": 46.96, "LDA": 42.59, "HSE06": 62.54}], "agreement": {"margin": 0.5, "all methods": {"on_each_member's_sign": {"agree": 2, "disagree": 0}, "on_each_pair's_order": {"agree": 1, "disagree": 0}}, "r²SCAN against r²SCAN+rVV10": {"on_each_member's_sign": {"agree": 2, "disagree": 0}, "on_each_pair's_order": {"agree": 1, "disagree": 0}, "mean_difference": 13.7, "mean_absolute_difference_as_percent_of_the_mean_size": 23.5, "mean_absolute_difference_in_changes_between_members_as_percent_of_their_mean_size": 68.9}, "PBEsol against r²SCAN+rVV10": {"on_each_member's_sign": {"agree": 2, "disagree": 0}, "on_each_pair's_order": {"agree": 1, "disagree": 0}, "mean_difference": 2.57, "mean_absolute_difference_as_percent_of_the_mean_size": 8.8, "mean_absolute_difference_in_changes_between_members_as_percent_of_their_mean_size": 25.8}, "LDA against r²SCAN+rVV10": {"on_each_member's_sign": {"agree": 2, "disagree": 0}, "on_each_pair's_order": {"agree": 1, "disagree": 0}, "mean_difference": -6.36, "mean_absolute_difference_as_percent_of_the_mean_size": 8.2, "mean_absolute_difference_in_changes_between_members_as_percent_of_their_mean_size": 8.7}, "HSE06 against r²SCAN+rVV10": {"on_each_member's_sign": {"agree": 2, "disagree": 0}, "on_each_pair's_order": {"agree": 1, "disagree": 0}, "mean_difference": 8.98, "mean_absolute_difference_as_percent_of_the_mean_size": 11.5, "mean_absolute_difference_in_changes_between_members_as_percent_of_their_mean_size": 8.7}}}, {"quantity": "the energy with sixfold metals and the middle anion centred (AbCaB) over the polar form's, on that form's lattice, in meV per cell", "methods_and_checks": ["Plane-wave PAW DFT in VASP, for free-standing layers with static nuclei, each in its method's own structure. Any values in HSE06 or the RPA are instead single points on the r²SCAN+rVV10 structures. Each layer's type of structure is assumed, and it may never have been made in that form. The cell is hexagonal, with 5 atoms. In the polar form the planes are stacked as AbBcA from the bottom, so that the lower metal is fourfold and the upper one sixfold, and reversal swaps those. The polar shift is the middle anion's height over the metals' mean. A metal counts as sixfold if its second distance to that anion is under 1.38 times its first, unless both metals' are over 1.3 times and they have slid over 0.3 of the lattice constant from the stacking AbCaB. The barrier is the top of the path over the polar form, with that form's lattice held. Polarisations, energies and gaps weren't checked against measurements. r²SCAN+rVV10's polar displacements are 21% off those measured in bulk crystals."], "members": [{"member": "In₂SeTe₂ (Te–In–Se–In–Te from the bottom)", "note": "In PBEsol and LDA its energies are single points with 18×18 k-points, which is finer than in most cases. Its own record lists a doubt.", "r²SCAN+rVV10": 341.9, "r²SCAN": 419.43, "PBEsol": 310.04, "LDA": 275.26, "HSE06": 466.27}, {"member": "In₂Te₃", "note": "In LDA another form lies lower. HSE06's barrier is on r²SCAN's path and lattice, with both metals fourfold, since it's lower there. In PBEsol and LDA its energies are single points with 18×18 k-points, which is finer than in most cases. Its own record lists a doubt.", "r²SCAN+rVV10": 196.04, "r²SCAN": 268.95, "PBEsol": 130.93, "LDA": 99.29, "HSE06": 316.47}], "agreement": {"margin": 0.5, "all methods": {"on_each_member's_sign": {"agree": 2, "disagree": 0}, "on_each_pair's_order": {"agree": 1, "disagree": 0}}, "r²SCAN against r²SCAN+rVV10": {"on_each_member's_sign": {"agree": 2, "disagree": 0}, "on_each_pair's_order": {"agree": 1, "disagree": 0}, "mean_difference": 75.2, "mean_absolute_difference_as_percent_of_the_mean_size": 28.0, "mean_absolute_difference_in_changes_between_members_as_percent_of_their_mean_size": 3.2}, "PBEsol against r²SCAN+rVV10": {"on_each_member's_sign": {"agree": 2, "disagree": 0}, "on_each_pair's_order": {"agree": 1, "disagree": 0}, "mean_difference": -48.5, "mean_absolute_difference_as_percent_of_the_mean_size": 18.0, "mean_absolute_difference_in_changes_between_members_as_percent_of_their_mean_size": 22.8}, "LDA against r²SCAN+rVV10": {"on_each_member's_sign": {"agree": 2, "disagree": 0}, "on_each_pair's_order": {"agree": 1, "disagree": 0}, "mean_difference": -81.7, "mean_absolute_difference_as_percent_of_the_mean_size": 30.4, "mean_absolute_difference_in_changes_between_members_as_percent_of_their_mean_size": 20.6}, "HSE06 against r²SCAN+rVV10": {"on_each_member's_sign": {"agree": 2, "disagree": 0}, "on_each_pair's_order": {"agree": 1, "disagree": 0}, "mean_difference": 122.0, "mean_absolute_difference_as_percent_of_the_mean_size": 45.5, "mean_absolute_difference_in_changes_between_members_as_percent_of_their_mean_size": 2.7}}}, {"quantity": "the polar shift, in Å", "methods_and_checks": ["Plane-wave PAW DFT in VASP, for free-standing layers with static nuclei, each in its method's own structure. Any values in HSE06 or the RPA are instead single points on the r²SCAN+rVV10 structures. Each layer's type of structure is assumed, and it may never have been made in that form. The cell is hexagonal, with 5 atoms. In the polar form the planes are stacked as AbBcA from the bottom, so that the lower metal is fourfold and the upper one sixfold, and reversal swaps those. The polar shift is the middle anion's height over the metals' mean. A metal counts as sixfold if its second distance to that anion is under 1.38 times its first, unless both metals' are over 1.3 times and they have slid over 0.3 of the lattice constant from the stacking AbCaB. The barrier is the top of the path over the polar form, with that form's lattice held. Polarisations, energies and gaps weren't checked against measurements. r²SCAN+rVV10's polar displacements are 21% off those measured in bulk crystals."], "members": [{"member": "In₂SeTe₂ (Te–In–Se–In–Te from the bottom)", "note": "In PBEsol and LDA its energies are single points with 18×18 k-points, which is finer than in most cases. Its own record lists a doubt.", "r²SCAN+rVV10": 0.452, "r²SCAN": 0.453, "PBEsol": 0.472, "LDA": 0.471}, {"member": "In₂Te₃", "note": "In LDA another form lies lower. HSE06's barrier is on r²SCAN's path and lattice, with both metals fourfold, since it's lower there. In PBEsol and LDA its energies are single points with 18×18 k-points, which is finer than in most cases. Its own record lists a doubt.", "r²SCAN+rVV10": 0.46, "r²SCAN": 0.462, "PBEsol": 0.477, "LDA": 0.473}], "agreement": {"margin": 0.01, "all methods": {"on_each_member's_sign": {"agree": 2, "disagree": 0}, "on_each_pair's_order": {"agree": 0, "disagree": 0, "too_close_to_tell": 1}}, "r²SCAN against r²SCAN+rVV10": {"on_each_member's_sign": {"agree": 2, "disagree": 0}, "on_each_pair's_order": {"agree": 0, "disagree": 0, "too_close_to_tell": 1}, "mean_difference": 0.0015, "mean_absolute_difference_as_percent_of_the_mean_size": 0.3, "mean_absolute_difference_in_changes_between_members_as_percent_of_their_mean_size": null}, "PBEsol against r²SCAN+rVV10": {"on_each_member's_sign": {"agree": 2, "disagree": 0}, "on_each_pair's_order": {"agree": 0, "disagree": 0, "too_close_to_tell": 1}, "mean_difference": 0.0185, "mean_absolute_difference_as_percent_of_the_mean_size": 4.1, "mean_absolute_difference_in_changes_between_members_as_percent_of_their_mean_size": null}, "LDA against r²SCAN+rVV10": {"on_each_member's_sign": {"agree": 2, "disagree": 0}, "on_each_pair's_order": {"agree": 0, "disagree": 0, "too_close_to_tell": 1}, "mean_difference": 0.016, "mean_absolute_difference_as_percent_of_the_mean_size": 3.5, "mean_absolute_difference_in_changes_between_members_as_percent_of_their_mean_size": null}}}, {"quantity": "the gap, in eV", "methods_and_checks": ["Plane-wave PAW DFT in VASP, for free-standing layers with static nuclei, each in its method's own structure. Any values in HSE06 or the RPA are instead single points on the r²SCAN+rVV10 structures. Each layer's type of structure is assumed, and it may never have been made in that form. The cell is hexagonal, with 5 atoms. In the polar form the planes are stacked as AbBcA from the bottom, so that the lower metal is fourfold and the upper one sixfold, and reversal swaps those. The polar shift is the middle anion's height over the metals' mean. A metal counts as sixfold if its second distance to that anion is under 1.38 times its first, unless both metals' are over 1.3 times and they have slid over 0.3 of the lattice constant from the stacking AbCaB. The barrier is the top of the path over the polar form, with that form's lattice held. Polarisations, energies and gaps weren't checked against measurements. r²SCAN+rVV10's polar displacements are 21% off those measured in bulk crystals."], "members": [{"member": "In₂SeTe₂ (Te–In–Se–In–Te from the bottom)", "note": "In PBEsol and LDA its energies are single points with 18×18 k-points, which is finer than in most cases. Its own record lists a doubt.", "r²SCAN+rVV10": 1.237, "r²SCAN": 1.266, "PBEsol": 0.891, "PBEsol with spin–orbit coupling": 0.653, "LDA": 0.854, "HSE06": 1.515}, {"member": "In₂Te₃", "note": "In LDA another form lies lower. HSE06's barrier is on r²SCAN's path and lattice, with both metals fourfold, since it's lower there. In PBEsol and LDA its energies are single points with 18×18 k-points, which is finer than in most cases. Its own record lists a doubt.", "r²SCAN+rVV10": 1.011, "r²SCAN": 1.003, "PBEsol": 0.678, "PBEsol with spin–orbit coupling": 0.589, "LDA": 0.658, "HSE06": 1.291}], "agreement": {"margin": 0.02, "all methods": {"on_each_member's_sign": {"agree": 2, "disagree": 0}, "on_each_pair's_order": {"agree": 1, "disagree": 0}}, "r²SCAN against r²SCAN+rVV10": {"on_each_member's_sign": {"agree": 2, "disagree": 0}, "on_each_pair's_order": {"agree": 1, "disagree": 0}, "mean_difference": 0.0105, "mean_absolute_difference_as_percent_of_the_mean_size": 1.6, "mean_absolute_difference_in_changes_between_members_as_percent_of_their_mean_size": 16.4}, "PBEsol against r²SCAN+rVV10": {"on_each_member's_sign": {"agree": 2, "disagree": 0}, "on_each_pair's_order": {"agree": 1, "disagree": 0}, "mean_difference": -0.339, "mean_absolute_difference_as_percent_of_the_mean_size": 30.2, "mean_absolute_difference_in_changes_between_members_as_percent_of_their_mean_size": 5.8}, "PBEsol with spin–orbit coupling against r²SCAN+rVV10": {"on_each_member's_sign": {"agree": 2, "disagree": 0}, "on_each_pair's_order": {"agree": 1, "disagree": 0}, "mean_difference": -0.503, "mean_absolute_difference_as_percent_of_the_mean_size": 44.8, "mean_absolute_difference_in_changes_between_members_as_percent_of_their_mean_size": 71.7}, "LDA against r²SCAN+rVV10": {"on_each_member's_sign": {"agree": 2, "disagree": 0}, "on_each_pair's_order": {"agree": 1, "disagree": 0}, "mean_difference": -0.368, "mean_absolute_difference_as_percent_of_the_mean_size": 32.7, "mean_absolute_difference_in_changes_between_members_as_percent_of_their_mean_size": 13.3}, "HSE06 against r²SCAN+rVV10": {"on_each_member's_sign": {"agree": 2, "disagree": 0}, "on_each_pair's_order": {"agree": 1, "disagree": 0}, "mean_difference": 0.279, "mean_absolute_difference_as_percent_of_the_mean_size": 24.8, "mean_absolute_difference_in_changes_between_members_as_percent_of_their_mean_size": 0.9}}}]}